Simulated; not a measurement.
{"formula": "CaVP2O7", "space_group": "P-1", "property": "effective masses", "method": {"name": "r²SCAN+U without spin–orbit coupling or phonons, as the bare bands' conductivity masses, averaged over each edge's carriers at 300 K", "program": "The DFT code and BoltzTraP2 26.3.1"}, "notes": ["A carrier's mass is the harmonic mean over directions.", "The distance to the next band is the least at one k-point, among the states within 0.1 eV of the edge.", "The moments are held in their order, which a real crystal may have lost at 300 K. Another order, even of nearly the same energy, can halve or double a heavy mass.", "Values are capped at 50 mₑ. A heavier mass is only rough, and the interpolation's noise can make it far too light.", "These masses can depend strongly on the U, and with the same U two codes differed by a quarter in one of our tests. Real carriers in such a crystal may hop as small polarons, which are left out.", "The remaining notes are on the crystal's structure and ground state.", "In our tests on oxides, the gap in r²SCAN with a U missed measured ones by 0.5 eV on average, and was about as often too wide as too narrow.", "r²SCAN+U can choose the wrong magnetic order, or give one to a crystal that really has none."], "caution": "Some of these results are doubtful; see the notes after them.", "values": {"electron_mass_mₑ": 0.56, "electron_masses_by_direction_mₑ": {"at 16° from [1−1−1]": 0.52, "at 25° from [101]": 0.54, "at 16° from b": 0.63}, "electron_density_of_states_mass_mₑ": 0.54, "effective_density_of_conduction_states_at_300_K_per_cm3": 1e+19, "distance_to_the_next_conduction_band_of_its_spin_eV": 0.27, "hole_mass_mₑ": "over 50", "hole_masses_by_direction_mₑ": {"along b": 35, "normal to the ab plane": "over 50", "normal to the bc plane": "over 50"}, "hole_density_of_states_mass_mₑ": 22, "effective_density_of_valence_states_at_300_K_per_cm3": 2.7e+21, "distance_to_the_next_valence_band_of_its_spin_eV": 0.0}, "structure": {"cell": {"a": 6.606, "b": 6.59, "c": 6.493, "alpha": 82.97, "beta": 87.29, "gamma": 66.02}, "sites": [["Ca", "2i", 0.1896, 0.2636, 0.3715], ["V", "2i", 0.2224, 0.8988, 0.8509], ["P", "2i", 0.2585, 0.7646, 0.3572], ["P", "2i", 0.3215, 0.3631, 0.8725], ["O", "2i", 0.1388, 0.9457, 0.178], ["O", "2i", 0.1403, 0.6182, 0.4351], ["O", "2i", 0.1468, 0.6003, 0.8733], ["O", "2i", 0.2571, 0.2079, 0.7636], ["O", "2i", 0.3051, 0.8839, 0.5248], ["O", "2i", 0.4239, 0.2578, 0.086], ["O", "2i", 0.4844, 0.6002, 0.2684]], "relaxed_in": "r²SCAN+U (U = 1 eV on V)", "starting_structure": "a calculated one from the Materials Project"}, "ground_state": {"method": "r²SCAN+U", "program": "dft", "energy_above_hull_meV_per_atom": 0, "magnetic_order": "antiferromagnetic"}, "notes_on_the_results": {"notes": ["Holes: 35.3 mₑ along b, 210 normal to the ab plane and 6400 normal to the bc plane, with a harmonic mean of 90. Their density-of-states mass, with all bands and valleys, is 22.4 mₑ. At the edge's own wavevector, the next band of its spin lies 0.10 eV lower. Among the states within 0.1 eV of the edge, that vertical distance falls to zero.", "The magnetic cell is twice as large as the crystal's primitive cell. That folds the bands, so the next band can be the same one, brought from another wavevector.", "The remaining notes are on the crystal's structure and ground state.", "The crystal's relaxation moved far from the starting structure."], "on_the_method": {"known_error": "We have no test on magnets or on bands as narrow as its holes', whose masses depend strongly on the functional and the U, and whose real carriers often hop as small polarons."}}, "run_times": {"this_property": ["r²SCAN+U single point with band energies, 5 runs (44 atoms, 90 k-points, spin-polarised): from 1.8 min (bands at 62 k-points) to 4.2 min (bands at 320 k-points) on 16 vCPUs (AMD EPYC), summing to 14 min.", "BoltzTraP2, band interpolation and Boltzmann transport (44 atoms, 20 bands, 312 irreducible k-points): 12 s on 4 vCPUs (AMD EPYC).", "Together these used 3.6 vCPU-hours."]}}